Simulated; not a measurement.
{"formula": "MgIn2S4", "space_group": "Fd-3m", "property": "refractive index and optical absorption", "method": {"name": "r²SCAN by independent particles, moved to HSE06's gap, without excitons, local fields, phonons or spin–orbit coupling", "program": "dft", "known_error": "In our tests on 54 crystals with direct gaps over 1.2 eV, it missed the refractive index measured below the gap by 3% on average, while Abbe numbers were about a quarter too high, and absorption near the edge was often only half the measured."}, "notes": ["The onsets share the error of HSE06's gap. In our tests on 150 semiconductors to which it gave 1 to 4 eV, HSE06 missed the measured gap by 0.3 eV on average, and was up to about 1 eV too narrow in ionic ones.", "The remaining notes are on the crystal's structure and ground state.", "The gap in r²SCAN is typically 20 to 30% too narrow, by our tests."], "caution": "Some of these results are doubtful; see the notes after them.", "values": {"refractive_index_at_long_wavelengths": 2.37, "electronic_permittivity": 5.59, "refractive_index_at_589_nm": 2.48, "abbe_number": null, "onset_of_direct_absorption_at_1_per_μm_eV": 3.49, "onset_above_band_gap_eV": 0.74, "onset_of_direct_absorption_at_10_per_μm_eV": 4.17, "direct_absorption_at_589_nm_per_μm": 0, "efficiency_of_an_ideal_solar_cell_0.5_μm_thick_by_direct_absorption_percent": 2.0}, "structure": {"origin_choice": 2, "cell": {"a": 10.802}, "sites": [["Mg", "8a", 0.125, 0.125, 0.125], ["In", "16d", 0.5, 0.5, 0.5], ["S", "32e", 0.2571, 0.2571, 0.2571]], "relaxed_in": "r²SCAN", "starting_structure": "a calculated one from the Materials Project"}, "ground_state": {"method": "r²SCAN", "program": "dft", "energy_above_hull_meV_per_atom": 0, "magnetic_order": "none"}, "notes_on_the_results": {"notes": ["Every transition is moved up by 0.54 eV, which makes the least direct gap 2.75 eV, as in HSE06. That is also its band gap.", "The transition across r²SCAN's least direct gap, at Γ, is forbidden or nearly so: its Kane energy 2|p|²/m is under 0.01 eV. The first transition at that point whose mean Kane energy is 1 eV or more lies 0.78 eV higher.", "Direct absorption that is under 1 per μm, but can still matter in a thick piece, begins at the least direct gap of 2.75 eV.", "Up to 10 eV, the mean ε₂, smoothed, has a peak of 10 at 6.4 eV.", "The index rises by 0.0914 from 656 to 486 nm, for an Abbe number of 16.2, which doesn't count, since the crystal absorbs at or near those wavelengths.", "Sunlight (AM1.5G) offers 3.5 mA/cm² above the band gap of 2.75 eV, of which a film 500 nm thick on a mirror, with no reflection at its front, absorbs 0.9. With only the radiative loss of a perfect absorber with that gap, a film's efficiency would be 2.0%.", "The remaining notes are on the crystal's structure and ground state.", "Only estimates put some other structures of this formula higher, so one may still be lower. They rest partly on a stored DFT result in the DFT code's r²SCAN+rVV10, shifted by a fit to the scale of the DFT code's r²SCAN, and partly on a structure that a learned potential relaxed, and DFT didn't."]}, "run_times": {"this_property": ["HSE06 single point with band energies (14 atoms, 3×3×3 k-mesh, bands at 1 k-point): 18 s on 16 vCPUs (AMD EPYC).", "r²SCAN single point with independent-particle optics, 2 runs (14 atoms, 4×4×4 k-mesh): 8 s (1 k-point for the optics, 24 empty bands) and 49 s (59 empty bands) on 4 vCPUs (AMD EPYC).", "Together these used 8.6 vCPU-minutes."]}}